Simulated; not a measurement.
{"formula": "NaCuSe3", "space_group": "C2/c", "property": "orbital make-up of the electronic states", "method": {"name": "r²SCAN, with Löwdin's projections of the states", "program": "our DFT code", "known_error": "In our tests on 61 crystals, our DFT code and VASP agreed within 0.05 eV on a centre and 1 point on a share nine times in ten, but another choice of orbitals often changes a share by 10 to 60% of itself, and typically moves a centre by 0.1 eV, or by 0.3 for an early metal's d and 0.7 for a metal's p."}, "notes": ["Our DFT code projects the states on free atoms' orbitals, made orthogonal by Löwdin's method, and our own script averages over energy, so counts and shares are approximate.", "A shell's centre is the mean energy of the middle 80% of its filled states, over all its element's atoms, and its marks are the means around their 10% and 90% points. Its count includes its share of the bonds, so a formally empty shell has one too.", "Energies are from the Fermi level, and states are counted down to −12 eV, or −17 for Se 4p. A shell may have gaps between its marks, so its centre is a mean and needn't be a level. Weight in a distant band can pull a mark far out, and the centre too.", "Densities of states are of both spins, and are converged to about 5%, except beside narrow peaks and in dips. Those at the Fermi level are averaged over about 0.1 eV, so beside a steep edge they take in its tail.", "The rest of the states lies in shells that aren't named, such as most elements' outer s, or in no orbital, as between the atoms. Most metals' empty p shells aren't projected on, so their neighbours' counts and shares take in part of that weight.", "These states are calculated without spin–orbit coupling, which would split Se 4p."], "values": {"filled_shells": {"Cu 3d": {"electrons_per_atom": 9.6, "centre_eV": -2.94, "lower_mark_eV": -4.2, "upper_mark_eV": -1.5}, "Se 4p": {"electrons_per_atom": 4.5, "centre_eV": -3.13, "lower_mark_eV": -6.0, "upper_mark_eV": -0.8}}, "states_at_the_fermi_level_per_eV_per_atom": 0.3, "mean_states_per_eV_per_atom_in_ranges_from_the_fermi_level": {"−1.5 to 0 eV": 0.6, "−0.3 to 0 eV": 0.4, "0 to 0.3 eV": 0.23, "0 to 1.5 eV": 0.23}, "shares_at_the_fermi_level_percent": {"Se 4p": 76, "Cu 3d": 14, "the rest": 10}, "states_at_the_fermi_level_per_eV_per_atom_of_its_element": {"Cu 3d": 0.22, "Se 4p": 0.38}}, "structure": {"cell": {"a": 7.869, "b": 8.69, "c": 7.282, "beta": 109.31}, "sites": [["Na", "4e", 0, 0.2184, 0.25], ["Cu", "4e", 0, 0.5648, 0.25], ["Se", "4e", 0, 0.8534, 0.25], ["Se", "8f", 0.1998, 0.4805, 0.0787]], "relaxed_in": "r²SCAN", "starting_structure": "a calculated one from the Alexandria database"}, "ground_state": {"method": "r²SCAN", "program": "our DFT code", "energy_above_hull_meV_per_atom": 78, "magnetic_order": "none"}, "notes_on_the_results": {"notes": ["Within 1.5 eV of the Fermi level the density of states, per eV and atom and averaged over about 0.1 eV, is highest (0.86) at −1.30 eV. Within 1.5 eV of the Fermi level it is lowest (0.19) at +0.90 eV."]}, "run_times": {"this_property": ["Our DFT code, r²SCAN single point with density of states (10 atoms, 245 k-points, 1,440-point k-mesh for the density of states): 59 s on 16 vCPUs (Intel Xeon)."]}}